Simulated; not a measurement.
{"formula": "UNiSn", "space_group": "F-43m", "property": "Bader charges", "method": {"name": "r²SCAN, with Bader's analysis of the density", "program": "our DFT code", "known_error": "In our tests on over 100 crystals, our DFT code's and VASP's mean charges of an element differed by 0.01 e in the median, and by about 0.3 e at most, in perchlorates, where our DFT code's match a calculation with all the electrons."}, "notes": ["A Bader charge is not an oxidation state: in a salt it's usually smaller, and in an alloy it also counts how the atoms share the space.", "Our own script averages the atoms' charges, and gives any maximum of the density on a bond between two like atoms of a non-metal or metalloid to those atoms.", "Electrons between the atoms, as in an electride, count as an atom's unless the density has a maximum there.", "The values leave out spin–orbit coupling.", "The remaining notes are on the crystal's structure and ground state.", "A partly filled 5f shell has several states in r²SCAN, and a calculation can end in one that is up to 0.1 eV per atom above the lowest, with another gap and another ranking of the magnetic orders. In our tests, r²SCAN's volumes for metals with moments on uranium ran from 4% too small to 7% too large.", "DFT can miss strong correlation in the 5f bands of uranium, so the real states at the Fermi level may be quite different.", "r²SCAN can give a metal moments that are too large, or that the real one lacks, and can choose the wrong order."], "caution": "The crystal's structure or ground state is in some doubt; see the notes after the results.", "values": {"mean_charges_e": {"U": 1.4, "Ni": -0.88, "Sn": -0.52}, "mean_basin_volumes_Å3": {"U": 22.5, "Ni": 16.8, "Sn": 26.3}}, "structure": {"cell": {"a": 6.405}, "sites": [["U", "4a", 0, 0, 0], ["Ni", "4c", 0.25, 0.25, 0.25], ["Sn", "4b", 0.5, 0.5, 0.5]], "relaxed_in": "r²SCAN", "starting_structure": "a measured one from the Crystallography Open Database"}, "ground_state": {"method": "r²SCAN", "program": "our DFT code", "energy_above_hull_meV_per_atom": 0, "magnetic_order": "antiferromagnetic"}, "notes_on_the_results": {"notes": ["The remaining notes are on the crystal's structure and ground state.", "The ground state's moments on uranium are the spins alone, without the orbital moments that spin–orbit coupling brings. The real moments on uranium, and their order, may be quite different, and in many such metals they vanish.", "In its magnetic order, a distortion strains the crystal by up to 0.3%, which is averaged out in the structure that is given.", "Spin–orbit coupling takes the ground state's density of states at the Fermi level from 0.17 to 1.13 per eV per atom. So large a change may come from a sharp peak, and is then unreliable."]}, "run_times": {"this_property": ["Our DFT code, r²SCAN single point with Bader charges (12 atoms, 392 k-points, spin-polarised): 60 s on 16 vCPUs (AMD EPYC)."]}}